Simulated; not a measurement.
{"formula": "K6PuO6", "space_group": "R-3", "property": "relaxed structure and formation energy", "method": {"name": "r²SCAN+U (U = 1 eV on Pu)", "program": "dft", "known_error": "On 18 oxides and halides of Np and Pu in our tests, each left out of the fit of its elements' energies, it missed measured formation enthalpies by 0.04 eV per atom on average, but, partly against estimated enthalpies, it put some halides 0.05 to 0.27 too low."}, "notes": ["A learned potential took the relaxation's first steps, and DFT finished it. No distortion of lower symmetry was looked for, except any that an order of spins or orbitals brings, so the crystal may be unstable against one.", "The values with spin–orbit coupling rest on a further run, with no atom moved and the spins started along c. All the others leave it out.", "The hull is built from a list of measured and predicted phases of these elements, in the same method. Most of those were relaxed by a learned potential and then loosely by DFT, which in a few left the potential's cell as it was.", "The energies of the metals with a U, and of O₂, F₂ and Cl₂, each have a shift that is fitted to measured formation enthalpies.", "The density takes Pu's mass number as 244.", "The formation energy is relative to bcc K, Pu's fitted energy and O₂'s fitted energy.", "Our list of phases has no other structure of this formula, so none was compared.", "The moments on plutonium are the spins alone, without the orbital moment, which opposes the spin and is usually as large or larger. The real moments on plutonium, and their order, may be quite different, or they may vanish.", "Plutonium has no stable isotope, so this crystal is radioactive.", "The formation energy isn't corrected for spin–orbit coupling.", "In our tests on NpO₂ and PuO₂, the gap in r²SCAN+U was 0.9 to 1.4 eV too narrow (against the measured gaps in McCleskey et al., J. Appl. Phys. 113, 013515, 2013).", "r²SCAN+U can choose the wrong magnetic order, or give one to a crystal that really has none."], "caution": "Some of these results are doubtful; see the notes after them.", "structure": {"cell": {"a": 10.157, "c": 8.169}, "sites": [["K", "18f", 0.0477, 0.2602, 0.6625], ["Pu", "3a", 0, 0, 0], ["O", "18f", 0.0366, 0.1837, 0.1501]], "relaxed_in": "r²SCAN+U (U = 1 eV on Pu)", "before_relaxation": {"source": "a guess, made by putting other elements into another crystal's structure, and relaxing or resizing it with learned potentials", "space_group": "R-3", "cell": {"a": 9.877, "c": 8.861}, "sites": [["K", "18f", 0.0449, 0.2527, 0.6739], ["Pu", "3a", 0, 0, 0], ["O", "18f", 0.0405, 0.1879, 0.1369]]}}, "values": {"formation_energy_eV_per_atom": -1.988, "energy_above_hull_meV_per_atom": 0, "band_gap_eV": 1.4, "gap_is_direct": false, "least_direct_gap_eV": 1.46, "density_g_per_cm3": 3.92, "volume_Å3_per_atom": 18.71, "magnetic_order": "ferromagnetic", "kind_of_order_is_decided_in_this_method": false, "net_moment_μB_per_formula_unit": 2.0, "band_gap_with_spin_orbit_eV": 1.85, "dimensions_of_bonding": 3, "is_polar": false, "nearest_neighbours_Å": {"Pu–O": 2.1, "K–O": 2.62}, "neighbours": {"K": "5 O at 2.62 to 2.97 Å", "Pu": "6 O at 2.10 Å [PuO₆ octahedron]", "O": "1 Pu at 2.10 Å and 5 K at 2.62 to 2.97 Å"}, "shortest_distances_of_other_pairs_Å": {"K–K": 3.29, "K–Pu": 3.67}, "lowest_mixture_of_other_formulas": [{"formula": "K5PuO6", "space_group": "C2/m", "share_of_atoms": 0.462, "formation_energy_eV_per_atom": -2.103, "structure_is_from": "Alexandria"}, {"formula": "K5PuO5", "space_group": "C2/c", "share_of_atoms": 0.423, "formation_energy_eV_per_atom": -2.052, "structure_is_by_analogy": true}, {"formula": "K2O", "space_group": "Fm-3m", "share_of_atoms": 0.115, "formation_energy_eV_per_atom": -1.216, "structure_is_from": "the Materials Project"}], "energy_above_that_mixture_meV_per_atom": -9}, "notes_on_the_results": {"notes": ["The lowest orders that were compared lie within 1 meV per magnetic atom of each other, so in this method the crystal would order only below about 10 K, if at all, unless other pairs of spins couple more strongly.", "The magnetic order is undecided, since the lowest states are too close to rank with confidence.", "Occupations of the f shells' natural orbitals, out of 1 for each spin, with U = 1 eV on Pu: Pu, majority 0.99 × 2, 0.48 × 2, 0.33, 0.20 × 2 and minority 0.26, 0.24 × 2, 0.14 × 2, 0.09, 0.00. These 5f orbitals are found without spin–orbit coupling, which would mix them, so the real states are combinations of them.", "The electrons with a U may settle in several states, and this is the lowest that a search found in this cell.", "The band gap is indirect, from the zone-boundary point k = (0, 1, 0.5) to Γ. Both edges of the gap belong to the majority spin. The least direct gap within one spin lies at the zone-boundary point k = (0.5, 0.5, 0). Here k is in the reciprocal axes of the conventional cell.", "In a run with spin–orbit coupling, the spin density nearly cancels within each atom and over the cell, but it doesn't vanish. The magnetic orders were compared without the coupling, which can change which is lowest.", "A run with spin–orbit coupling can settle in several states, so it was started both afresh and from the saved density of a run without the coupling. A further start, from very small moments on Pu, ended 25 meV per Pu atom below the lower of those, which had a gap of 1.13 eV. So that further start gives the values with the coupling. In the state that is given, Pu's spin density nearly cancels within the atom, so its moment may exist only without the coupling. These starts can't rule out a still lower state. Each run that read the density was on the DFT code, and its time includes a repeat of the run that saved it."]}, "run_times": {"relaxation_and_ground_state": ["The learned potential PET-OMat, first guess at the structure, which DFT may not use (13 atoms): 7 s on 4 vCPUs (Intel Xeon).", "r²SCAN+U single point, 7 runs (13 atoms): from 17 s (54 k-points, light settings) to 38 s (54 k-points, spin-polarised) on 4 vCPUs (Intel Xeon), summing to 3.1 min.", "r²SCAN+U single point, 13 runs (spin-polarised): from 8 s (26 atoms, 3×3×3 k-mesh, light settings) to 73 s (26 atoms, 64 k-points, light settings) on 16 vCPUs, summing to 6.5 min.", "r²SCAN+U search for the lowest filling of the orbitals, 2 runs (13 atoms, 3×3×3 k-mesh, spin-polarised, light settings): 19 s to 3.1 min each on 4 vCPUs.", "r²SCAN+U relaxation, 4 runs (spin-polarised): from 17 s (13 atoms, 54 k-points, 2 steps) to 91 s (26 atoms, 24 k-points, 7 steps) on 16 vCPUs, summing to 3.4 min.", "r²SCAN+U single point with band energies, 2 runs (13 atoms, 6×6×6 k-mesh, spin-polarised): 15 s (bands at 20 k-points) and 28 s (bands at 53 k-points) on 16 vCPUs (AMD EPYC).", "r²SCAN+U single point with band energies (13 atoms, 3×3×3 k-mesh, bands at 17 k-points, spin-polarised): 51 s on 4 vCPUs (Intel Xeon).", "r²SCAN+U+SOC single point with band energies, 2 runs (13 atoms, 3×3×3 k-mesh): 35 s (bands at 17 k-points) and 3.2 min (with a search for the band edges over many further k-points) on 16 vCPUs (Intel Xeon).", "r²SCAN+U+SOC single point with band energies, 3 runs (13 atoms, 3×3×3 k-mesh): from 4.2 min (bands at 17 k-points) to 31 min (with a search for the band edges over many further k-points) on 4 vCPUs (Intel Xeon), summing to 39 min.", "Together these used 7.0 vCPU-hours."]}}